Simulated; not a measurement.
{"formula": "CaNi2O4", "space_group": "P2/c", "property": "effective masses", "method": {"name": "r²SCAN+U without spin–orbit coupling or phonons, as the bare bands' conductivity masses, averaged over each edge's carriers at 300 K", "program": "The DFT code and BoltzTraP2 26.3.1"}, "notes": ["A carrier's mass is the harmonic mean over directions.", "The distance to the next band is the least at one k-point, among the states within 0.1 eV of the edge.", "A density-of-states mass is that of one band with both spins which would hold as many carriers.", "The moments are held in their order, which a real crystal may have lost at 300 K. Another order, even of nearly the same energy, can halve or double a heavy mass.", "These masses can depend strongly on the U, and with the same U two codes differed by a quarter in one of our tests. Real carriers in such a crystal may hop as small polarons, which are left out.", "Coordinates of k are in the reciprocal axes of the conventional cell.", "The remaining notes are on the crystal's structure and ground state.", "In our tests on oxides, the gap in r²SCAN with a U missed measured ones by 0.5 eV on average, and was about as often too wide as too narrow.", "r²SCAN+U can choose the wrong magnetic order, or give one to a crystal that really has none."], "caution": "Some of these results are doubtful; see the notes after them.", "structure": {"cell": {"a": 5.842, "b": 4.942, "c": 11.935, "beta": 114.83}, "sites": [["Ca", "2e", 0, 0.1369, 0.25], ["Ca", "2f", 0.5, 0.5272, 0.25], ["Ni", "2a", 0, 0, 0], ["Ni", "2d", 0.5, 0, 0], ["Ni", "4g", 0.2418, 0.4961, 0.9916], ["O", "4g", 0.116, 0.3224, 0.0986], ["O", "4g", 0.1959, 0.1733, 0.9038], ["O", "4g", 0.3029, 0.1838, 0.586], ["O", "4g", 0.3862, 0.328, 0.3969]], "relaxed_in": "r²SCAN+U (U = 2.4 eV on Ni)", "starting_structure": "a calculated one from the Materials Project"}, "values": {"electron_mass_mₑ": 2.2, "electron_masses_by_direction_mₑ": {"along b": 1.6, "at 16° from c": 1.7, "at 16° from the normal to the bc plane": 7.4}, "electron_density_of_states_mass_mₑ": 2.1, "effective_density_of_conduction_states_at_300_K_per_cm3": 7.4e+19, "conduction_bottom_at": "near k = (0.16, 0.5, 0.09)", "distance_to_the_next_conduction_band_of_its_spin_eV": 0.07, "distance_to_the_conduction_bottom_of_the_other_spin_eV": 0.26, "hole_mass_mₑ": 5.1, "hole_masses_by_direction_mₑ": {"along a": 2.5, "normal to the ab plane": 9.7, "along b": 14}, "hole_density_of_states_mass_mₑ": 5.1, "effective_density_of_valence_states_at_300_K_per_cm3": 2.9e+20, "valence_top_at": "zone-boundary point k = (0, 0.5, 0)", "distance_to_the_next_valence_band_of_its_spin_eV": 0.0, "distance_to_the_valence_top_of_the_other_spin_eV": 0.08}, "ground_state": {"method": "r²SCAN+U", "program": "dft", "energy_above_hull_meV_per_atom": 7, "magnetic_order": "ferrimagnetic", "kind_of_order_is_decided_in_this_method": false}, "notes_on_the_results": {"notes": ["HSE06 puts the conduction bottom at zone-boundary point k = (0, 0.5, 0), so the electrons' masses may differ from these.", "The gap of these bands, 0.73 eV, is well under HSE06's, 2.23, but HSE06 can overstate the gaps of such compounds, so either may be the nearer.", "The remaining notes are on the crystal's structure and ground state.", "The magnetic order is undecided, since the lowest states are too close to rank with confidence."], "on_the_method": {"known_error": "We have no test on magnets or on bands as narrow as its holes', whose masses depend strongly on the functional and the U, and whose real carriers often hop as small polarons."}}, "run_times": {"this_property": ["r²SCAN+U single point with band energies, 7 runs (28 atoms, 128 k-points, spin-polarised): from 26 s (bands at 1 k-point) to 1.9 min (bands at 320 k-points) on 16 vCPUs, summing to 9.5 min.", "BoltzTraP2, band interpolation and Boltzmann transport (28 atoms, 16 bands, 559 irreducible k-points): 38 s on 4 vCPUs (AMD EPYC).", "Together these used 2.6 vCPU-hours."]}}